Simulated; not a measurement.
{"formula": "YSc2IO8", "space_group": "Cmmm", "property": "relaxed structure and formation energy", "method": {"name": "r²SCAN", "program": "dft", "known_error": "On oxides and halides in our tests, it missed measured formation enthalpies by 0.07 eV per atom and volumes by 1% on average. Its competing phases and elements may have used any of our builds. Put on one zero, their energies agreed within 0.13 meV per atom in nine of ten, but about one magnetic run in fifty ended in another state."}, "notes": ["A learned potential took the relaxation's first steps, and DFT finished it. No distortion of lower symmetry was looked for, except any that an order of spins or orbitals brings, so the crystal may be unstable against one.", "The values with spin–orbit coupling rest on a further run, with no atom moved. All the others leave it out.", "The hull is built from a list of measured and predicted phases of these elements, in the same method. Most of those were relaxed by a learned potential and then loosely by DFT, which in a few left the potential's cell as it was.", "In our tests the cohesive energies of 22 transition metals missed by 0.4 eV per atom on average, and a compound carries its elements' errors in proportion.", "A label such as O1 counts that element's sites, in the structure's order.", "Our list of phases has no other structure of this formula, so none was compared.", "The gap in r²SCAN is typically 20 to 30% too narrow, by our tests."], "structure": {"cell": {"a": 6.773, "b": 6.788, "c": 6.555}, "sites": [["Y", "2a", 0, 0, 0], ["Sc", "4l", 0, 0.5, 0.2424], ["I", "2d", 0, 0, 0.5], ["O", "4i", 0, 0.3177, 0], ["O", "4j", 0, 0.2773, 0.5], ["O", "8o", 0.1895, 0, 0.2899]], "relaxed_in": "r²SCAN", "before_relaxation": {"source": "a calculated one from the Alexandria database", "space_group": "Cmmm", "cell": {"a": 6.851, "b": 6.86, "c": 6.612}, "sites": [["Y", "2a", 0, 0, 0], ["Sc", "4l", 0, 0.5, 0.2417], ["I", "2d", 0, 0, 0.5], ["O", "4i", 0, 0.3183, 0], ["O", "4j", 0, 0.2778, 0.5], ["O", "8o", 0.1896, 0, 0.2884]]}}, "values": {"formation_energy_eV_per_atom": -2.525, "energy_above_hull_meV_per_atom": 34, "cohesive_energy_eV_per_atom": 5.54, "band_gap_eV": 2.21, "gap_is_direct": false, "least_direct_gap_eV": 2.33, "density_g_per_cm3": 4.78, "volume_Å3_per_atom": 12.56, "magnetic_order": "none", "formation_energy_with_spin_orbit_eV_per_atom": -2.517, "band_gap_with_spin_orbit_eV": 2.22, "least_direct_gap_with_spin_orbit_eV": 2.34, "dimensions_of_bonding": 3, "is_polar": false, "nearest_neighbours_Å": {"I–O": 1.88, "Sc–O": 2.01, "Y–O": 2.16}, "neighbours": {"Y": "6 O (2 at 2.16 and 4 at 2.29 Å) [YO₆ octahedron, angles 68 to 112°]", "Sc": "6 O (2 at 2.01, 2 at 2.13 and 2 at 2.27 Å) [ScO₆ octahedron, uneven bonds, angles 76 to 100°]", "I": "6 O at 1.88 Å [IO₆ octahedron, angles 86 to 94°]", "O1": "2 Sc at 2.01 Å and 1 Y at 2.16 Å", "O2": "1 I at 1.88 Å and 2 Sc at 2.27 Å", "O3": "1 I at 1.88 Å, 1 Sc at 2.13 Å and 1 Y at 2.29 Å"}, "shortest_distances_of_other_pairs_Å": {"Sc–Sc": 3.18, "Y–Sc": 3.74}, "lowest_mixture_of_other_formulas": [{"formula": "Sc2O3", "space_group": "Ia-3", "share_of_atoms": 0.417, "formation_energy_eV_per_atom": -3.857, "structure_is_from": "the Materials Project"}, {"formula": "Y(IO3)3", "space_group": "P2_1/c", "share_of_atoms": 0.271, "formation_energy_eV_per_atom": -1.058, "structure_is_from": "the Materials Project"}, {"formula": "Y3IO8", "space_group": "P2_1/c", "share_of_atoms": 0.25, "formation_energy_eV_per_atom": -2.652, "structure_is_by_analogy": true}, {"formula": "O2", "space_group": "C2/m", "share_of_atoms": 0.062, "formation_energy_eV_per_atom": -0.028, "structure_is_from": "the Materials Project"}], "energy_above_that_mixture_meV_per_atom": 34}, "notes_on_the_results": {"notes": ["Through its 6 O, Y shares edges with 2 I, and corners with 8 Sc. Through its 6 O, Sc shares edges with 2 Sc, and corners with 4 Y and 4 I. Through its 6 O, I shares edges with 2 Y, and corners with 8 Sc.", "The formation energy is relative to hcp Y (ferromagnetic in r²SCAN, unlike the real metal; the moments lower that metal by about 40 meV per Y atom), hcp Sc (ferromagnetic in r²SCAN, unlike the real metal; the moments lower that metal by about 40 meV per Sc atom), solid I₂ and O₂ molecules.", "No moments survive from a start with parallel spins.", "The band gap is indirect, from a point near k = (0.68, 0, 0.5) to the zone-boundary point k = (0, 1, 0). The least direct gap lies at the zone-boundary point k = (0, 1, 0). Here k is in the reciprocal axes of the conventional cell."]}, "run_times": {"relaxation_and_ground_state": ["The learned potential PET-MAD, first guess at the structure, which DFT may not use (12 atoms): 14 s on 4 vCPUs (AMD EPYC).", "r²SCAN single point, 3 runs (12 atoms): from 6 s (36 k-points) to 22 s (256 k-points) on 4 vCPUs (Intel Xeon), summing to 43 s.", "r²SCAN relaxation (12 atoms, 72 k-points, 6 steps): 15 s on 4 vCPUs (Intel Xeon).", "r²SCAN single point with band energies, 2 runs (12 atoms, 72 k-points): 12 s (bands at 16 k-points) and 20 s (bands at 91 k-points) on 4 vCPUs (Intel Xeon).", "r²SCAN+SOC single point with band energies (12 atoms, 36 k-points, bands at 11 k-points): 27 s on 4 vCPUs (Intel Xeon).", "Together these used 8.7 vCPU-minutes."]}}